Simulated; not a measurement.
{"material": "amorphous Hf₀.₉Be₀.₁O₁.₉ on 4H-SiC", "family": "amorphous insulators on GaN and silicon carbide", "design": {"channel": "4H-SiC", "host": "Hf", "guest": "Be", "share": 0.1, "nitrogen": 0}, "what": "one periodic stack of amorphous Hf₀.₉Be₀.₁O₁.₉ and 4H-SiC(0001), with two interfaces", "formula": "Be3Hf29C120H24O73Si120", "method": "Quenched from the melt with the learned potential PET-MAD, and partly relaxed in r²SCAN with the channel's inner planes held. The barriers use this stack's line-up, HSE06 edges for the channel, and dielectric-dependent PBE0 edges for the vibrating glass. The channel is two mirrored halves, whose backs are capped with hydrogen and face each other across a gap.", "check_against_measurements": {"summary": "Barriers for holes were compared with 18 photoemission values from three groups, mostly of simple oxides on GaN. A change of insulator within one group's values was 0.63 eV off, against 1.03 eV for predicting no change, but among the metal oxides alone it was hardly better than predicting no change. Barriers for electrons failed the same check (1.6 eV off, no better than no change), and oxynitrides, the interface's own dipole and the other properties are unchecked.", "properties": {"barrier for holes": {"bar": "missed, with an error in a change of 0.63 eV, where 0.5 was allowed and predicting no change gives 1.03", "least_change_taken_as_resolved": "0.65 eV"}}, "failed": {"barrier for electrons": "an error in a change of 1.63 eV, against a bar of 0.50 and 1.60 for predicting no change"}}, "known_limit": "Against 12 measured cases on GaN and SiC, ten of this method's conduction edges were within about 0.8 eV, as often high as low. MgO's was about 3 eV too low, and that of an oxide of Al and Ti 1.5 eV too high. So a change in the barrier for electrons between insulators was no better than predicting none.", "caveats": ["By our own rule, a cell is partly crystallised if its cations' strongest Bragg peak is over half a perfect crystal's. Glassy ones have 0.15 to 0.4 of it, and some lie between.", "The hybrid's gaps of these glasses can miss those of real films by about 2 eV either way. Silica's is 9.9 eV against a measured 8.9 (Afanas'ev and Stesmans, 2000), and MgO's barriers on GaN are 2.3 eV for holes and 0.1 for electrons, against a measured 1.2 and 2.8 (Supardan and colleagues, 2019)."], "against_photoemission": "This very pair wasn't compared. In the check's HfO₂ on 4H-SiC, the insulator's conduction edge over the channel's valence edge is 0.23 eV above one group's measured value, and the barrier for holes is 0.57 eV above one group's measured value. This design may miss by another amount.", "quench_ps": 14.1, "partly_crystallised": false, "strongest_bragg_peak_of_the_cations": 0.39, "barriers_ev": {"electrons": 0.677, "holes": 2.278}, "r2scan_gap_at_one_k_point_ev": 2.423, "largest_force_left_ev_angstrom": 0.041, "structure_from_learned_potential": {"lattice_angstrom": [[9.228, 5.328, 0.0], [-9.228, 5.328, 0.0], [0.0, 0.0, 43.86]], "sites_fractional": [["Si", 0.0018, 0.5064, 0.6254], ["Si", 0.1618, 0.8375, 0.626], ["Si", 0.9999, 0.006, 0.6243], ["Si", 0.1711, 0.3411, 0.6252], ["Si", 0.332, 0.6708, 0.6253], ["Si", 0.3355, 0.1746, 0.6258], ["Si", 0.4996, 0.5036, 0.6245], ["Si", 0.6648, 0.8394, 0.625], ["Si", 0.4974, 0.005, 0.6264], ["Si", 0.6675, 0.3356, 0.6265], ["Si", 0.8345, 0.6766, 0.6267], ["Si", 0.8349, 0.1697, 0.6246], ["C", 0.1663, 0.6721, 0.6111], ["C", 0.3309, 0.0048, 0.6118], ["C", 0.169, 0.173, 0.6111], ["C", 0.3351, 0.5056, 0.6101], ["C", 0.4978, 0.8384, 0.6113], ["C", 0.5027, 0.3376, 0.611], ["C", 0.6663, 0.6708, 0.6112], ["C", 0.8325, 0.0036, 0.6104], ["C", 0.6669, 0.1698, 0.6111], ["C", 0.8329, 0.5056, 0.6125], ["C", 0.9979, 0.8377, 0.6102], ["C", 0.0026, 0.3385, 0.6111], ["Si", 0.1664, 0.6676, 0.5678], ["Si", 0.3327, 0.0008, 0.5681], ["Si", 0.1673, 0.1676, 0.5677], ["Si", 0.3336, 0.501, 0.5673], ["Si", 0.4995, 0.8343, 0.5679], ["Si", 0.5005, 0.3338, 0.5677], ["Si", 0.6668, 0.6673, 0.5678], ["Si", 0.833, 0.0004, 0.5674], ["Si", 0.6664, 0.1671, 0.5679], ["Si", 0.8329, 0.501, 0.5683], ["Si", 0.9993, 0.8334, 0.5675], ["Si", 0.0007, 0.3342, 0.5677], ["C", 0.1667, 0.5, 0.5532], ["C", 0.3333, 0.8333, 0.5532], ["C", 0.1667, 1.0, 0.5532], ["C", 0.3333, 0.3333, 0.5532], ["C", 0.5, 0.6667, 0.5532], ["C", 0.5, 0.1667, 0.5532], ["C", 0.6667, 0.5, 0.5532], ["C", 0.8333, 0.8333, 0.5532], ["C", 0.6667, 1.0, 0.5532], ["C", 0.8333, 0.3333, 0.5532], ["C", 0.0, 0.6667, 0.5532], ["C", 0.0, 0.1667, 0.5532], ["Si", 0.1667, 0.5, 0.51], ["Si", 0.3333, 0.8333, 0.51], ["Si", 0.1667, 1.0, 0.51], ["Si", 0.3333, 0.3333, 0.51], ["Si", 0.5, 0.6667, 0.51], ["Si", 0.5, 0.1667, 0.51], ["Si", 0.6667, 0.5, 0.51], ["Si", 0.8333, 0.8333, 0.51], ["Si", 0.6667, 1.0, 0.51], ["Si", 0.8333, 0.3333, 0.51], ["Si", 0.0, 0.6667, 0.51], ["Si", 0.0, 0.1667, 0.51], ["C", 0.1667, 0.6667, 0.4956], ["C", 0.3333, 0.0, 0.4956], ["C", 0.1667, 0.1667, 0.4956], ["C", 0.3333, 0.5, 0.4956], ["C", 0.5, 0.8333, 0.4956], ["C", 0.5, 0.3333, 0.4956], ["C", 0.6667, 0.6667, 0.4956], ["C", 0.8333, 0.0, 0.4956], ["C", 0.6667, 0.1667, 0.4956], ["C", 0.8333, 0.5, 0.4956], ["C", 0.0, 0.8333, 0.4956], ["C", 0.0, 0.3333, 0.4956], ["Si", 0.1667, 0.6667, 0.4526], ["Si", 0.3333, 0.0, 0.4526], ["Si", 0.1667, 0.1667, 0.4526], ["Si", 0.3333, 0.5, 0.4526], ["Si", 0.5, 0.8333, 0.4526], ["Si", 0.5, 0.3333, 0.4526], ["Si", 0.6667, 0.6667, 0.4526], ["Si", 0.8333, 0.0, 0.4526], ["Si", 0.6667, 0.1667, 0.4526], ["Si", 0.8333, 0.5, 0.4526], ["Si", 0.0, 0.8333, 0.4526], ["Si", 0.0, 0.3333, 0.4526], ["C", 1.0, 0.5, 0.4384], ["C", 0.1667, 0.8333, 0.4384], ["C", 0.0, 0.0, 0.4384], ["C", 0.1667, 0.3333, 0.4384], ["C", 0.3333, 0.6667, 0.4384], ["C", 0.3333, 0.1667, 0.4384], ["C", 0.5, 0.5, 0.4384], ["C", 0.6667, 0.8333, 0.4384], ["C", 0.5, 1.0, 0.4384], ["C", 0.6667, 0.3333, 0.4384], ["C", 0.8333, 0.6667, 0.4384], ["C", 0.8333, 0.1667, 0.4384], ["Si", 1.0, 0.5, 0.3952], ["Si", 0.1667, 0.8333, 0.3952], ["Si", 0.0, 0.0, 0.3952], ["Si", 0.1667, 0.3333, 0.3952], ["Si", 0.3333, 0.6667, 0.3952], ["Si", 0.3333, 0.1667, 0.3952], ["Si", 0.5, 0.5, 0.3952], ["Si", 0.6667, 0.8333, 0.3952], ["Si", 0.5, 1.0, 0.3952], ["Si", 0.6667, 0.3333, 0.3952], ["Si", 0.8333, 0.6667, 0.3952], ["Si", 0.8333, 0.1667, 0.3952], ["C", 0.1667, 0.6667, 0.3808], ["C", 0.3333, 0.0, 0.3808], ["C", 0.1667, 0.1667, 0.3808], ["C", 0.3333, 0.5, 0.3808], ["C", 0.5, 0.8333, 0.3808], ["C", 0.5, 0.3333, 0.3808], ["C", 0.6667, 0.6667, 0.3808], ["C", 0.8333, 0.0, 0.3808], ["C", 0.6667, 0.1667, 0.3808], ["C", 0.8333, 0.5, 0.3808], ["C", 0.0, 0.8333, 0.3808], ["C", 0.0, 0.3333, 0.3808], ["H", 0.1667, 0.6667, 0.3564], ["H", 0.3333, 0.0, 0.3564], ["H", 0.1667, 0.1667, 0.3564], ["H", 0.3333, 0.5, 0.3564], ["H", 0.5, 0.8333, 0.3564], ["H", 0.5, 0.3333, 0.3564], ["H", 0.6667, 0.6667, 0.3564], ["H", 0.8333, 0.0, 0.3564], ["H", 0.6667, 0.1667, 0.3564], ["H", 0.8333, 0.5, 0.3564], ["H", 0.0, 0.8333, 0.3564], ["H", 0.0, 0.3333, 0.3564], ["Si", 0.0015, 0.5016, 0.9995], ["Si", 0.17, 0.8345, 0.9977], ["Si", 0.9962, 0.0004, 0.9989], ["Si", 0.1708, 0.3361, 0.001], ["Si", 0.3348, 0.6665, 0.9997], ["Si", 0.3296, 0.1645, 0.0006], ["Si", 0.4993, 0.4979, 0.0015], ["Si", 0.6677, 0.8343, 0.9983], ["Si", 0.4998, 0.0019, 0.0018], ["Si", 0.6687, 0.3281, 0.0025], ["Si", 0.8284, 0.6563, 0.9966], ["Si", 0.8314, 0.1636, 0.0017], ["C", 0.1686, 0.6685, 0.0136], ["C", 0.3316, 0.9995, 0.0146], ["C", 0.1643, 0.1652, 0.0144], ["C", 0.3351, 0.501, 0.0153], ["C", 0.5011, 0.8339, 0.0136], ["C", 0.4995, 0.3306, 0.0144], ["C", 0.6678, 0.6661, 0.0129], ["C", 0.8325, 0.9976, 0.0148], ["C", 0.6666, 0.1638, 0.0167], ["C", 0.8336, 0.4984, 0.0146], ["C", 0.9974, 0.8298, 0.0107], ["C", 0.0012, 0.3335, 0.0136], ["Si", 0.1671, 0.6674, 0.0569], ["Si", 0.3325, 0.9995, 0.0575], ["Si", 0.1658, 0.166, 0.0575], ["Si", 0.3336, 0.5003, 0.0579], ["Si", 0.5004, 0.8334, 0.0571], ["Si", 0.4996, 0.3327, 0.0576], ["Si", 0.6675, 0.6671, 0.0567], ["Si", 0.8331, 0.9992, 0.0575], ["Si", 0.6667, 0.1661, 0.0586], ["Si", 0.8337, 0.5004, 0.0574], ["Si", 0.999, 0.8321, 0.0559], ["Si", 0.0003, 0.3336, 0.0572], ["C", 0.1667, 0.5, 0.0716], ["C", 0.3333, 0.8333, 0.0716], ["C", 0.1667, 1.0, 0.0716], ["C", 0.3333, 0.3333, 0.0716], ["C", 0.5, 0.6667, 0.0716], ["C", 0.5, 0.1667, 0.0716], ["C", 0.6667, 0.5, 0.0716], ["C", 0.8333, 0.8333, 0.0716], ["C", 0.6667, 1.0, 0.0716], ["C", 0.8333, 0.3333, 0.0716], ["C", 0.0, 0.6667, 0.0716], ["C", 0.0, 0.1667, 0.0716], ["Si", 0.1667, 0.5, 0.1148], ["Si", 0.3333, 0.8333, 0.1148], ["Si", 0.1667, 1.0, 0.1148], ["Si", 0.3333, 0.3333, 0.1148], ["Si", 0.5, 0.6667, 0.1148], ["Si", 0.5, 0.1667, 0.1148], ["Si", 0.6667, 0.5, 0.1148], ["Si", 0.8333, 0.8333, 0.1148], ["Si", 0.6667, 1.0, 0.1148], ["Si", 0.8333, 0.3333, 0.1148], ["Si", 0.0, 0.6667, 0.1148], ["Si", 0.0, 0.1667, 0.1148], ["C", 0.1667, 0.6667, 0.1292], ["C", 0.3333, 0.0, 0.1292], ["C", 0.1667, 0.1667, 0.1292], ["C", 0.3333, 0.5, 0.1292], ["C", 0.5, 0.8333, 0.1292], ["C", 0.5, 0.3333, 0.1292], ["C", 0.6667, 0.6667, 0.1292], ["C", 0.8333, 0.0, 0.1292], ["C", 0.6667, 0.1667, 0.1292], ["C", 0.8333, 0.5, 0.1292], ["C", 0.0, 0.8333, 0.1292], ["C", 0.0, 0.3333, 0.1292], ["Si", 0.1667, 0.6667, 0.1722], ["Si", 0.3333, 0.0, 0.1722], ["Si", 0.1667, 0.1667, 0.1722], ["Si", 0.3333, 0.5, 0.1722], ["Si", 0.5, 0.8333, 0.1722], ["Si", 0.5, 0.3333, 0.1722], ["Si", 0.6667, 0.6667, 0.1722], ["Si", 0.8333, 0.0, 0.1722], ["Si", 0.6667, 0.1667, 0.1722], ["Si", 0.8333, 0.5, 0.1722], ["Si", 0.0, 0.8333, 0.1722], ["Si", 0.0, 0.3333, 0.1722], ["C", 1.0, 0.5, 0.1864], ["C", 0.1667, 0.8333, 0.1864], ["C", 0.0, 0.0, 0.1864], ["C", 0.1667, 0.3333, 0.1864], ["C", 0.3333, 0.6667, 0.1864], ["C", 0.3333, 0.1667, 0.1864], ["C", 0.5, 0.5, 0.1864], ["C", 0.6667, 0.8333, 0.1864], ["C", 0.5, 1.0, 0.1864], ["C", 0.6667, 0.3333, 0.1864], ["C", 0.8333, 0.6667, 0.1864], ["C", 0.8333, 0.1667, 0.1864], ["Si", 1.0, 0.5, 0.2296], ["Si", 0.1667, 0.8333, 0.2296], ["Si", 0.0, 0.0, 0.2296], ["Si", 0.1667, 0.3333, 0.2296], ["Si", 0.3333, 0.6667, 0.2296], ["Si", 0.3333, 0.1667, 0.2296], ["Si", 0.5, 0.5, 0.2296], ["Si", 0.6667, 0.8333, 0.2296], ["Si", 0.5, 1.0, 0.2296], ["Si", 0.6667, 0.3333, 0.2296], ["Si", 0.8333, 0.6667, 0.2296], ["Si", 0.8333, 0.1667, 0.2296], ["C", 0.1667, 0.6667, 0.244], ["C", 0.3333, 0.0, 0.244], ["C", 0.1667, 0.1667, 0.244], ["C", 0.3333, 0.5, 0.244], ["C", 0.5, 0.8333, 0.244], ["C", 0.5, 0.3333, 0.244], ["C", 0.6667, 0.6667, 0.244], ["C", 0.8333, 0.0, 0.244], ["C", 0.6667, 0.1667, 0.244], ["C", 0.8333, 0.5, 0.244], ["C", 0.0, 0.8333, 0.244], ["C", 0.0, 0.3333, 0.244], ["H", 0.1667, 0.6667, 0.2684], ["H", 0.3333, 0.0, 0.2684], ["H", 0.1667, 0.1667, 0.2684], ["H", 0.3333, 0.5, 0.2684], ["H", 0.5, 0.8333, 0.2684], ["H", 0.5, 0.3333, 0.2684], ["H", 0.6667, 0.6667, 0.2684], ["H", 0.8333, 0.0, 0.2684], ["H", 0.6667, 0.1667, 0.2684], ["H", 0.8333, 0.5, 0.2684], ["H", 0.0, 0.8333, 0.2684], ["H", 0.0, 0.3333, 0.2684], ["O", 0.6823, 0.6308, 0.8444], ["O", 0.0029, 0.773, 0.9003], ["O", 0.4529, 0.2461, 0.734], ["Hf", 0.0243, 0.8893, 0.6914], ["O", 0.0804, 0.4255, 0.793], ["O", 0.8327, 0.6986, 0.6649], ["O", 0.6567, 0.5507, 0.7793], ["O", 0.1915, 0.8505, 0.9602], ["O", 0.4573, 0.9857, 0.7283], ["O", 0.7395, 0.9002, 0.8112], ["O", 0.6735, 0.1007, 0.9174], ["Hf", 0.8254, 0.6469, 0.7467], ["O", 0.0233, 0.7365, 0.7245], ["O", 0.4667, 0.6508, 0.7741], ["Hf", 0.8032, 0.8444, 0.8484], ["O", 0.9749, 0.1536, 0.9116], ["Be", 0.0414, 0.4938, 0.8226], ["Hf", 0.5315, 0.8125, 0.8009], ["O", 0.3546, 0.2067, 0.6642], ["O", 0.4816, 0.97, 0.7931], ["O", 0.2345, 0.6586, 0.7287], ["O", 0.9219, 0.5317, 0.8234], ["Hf", 0.4766, 0.1202, 0.8234], ["O", 0.3546, 0.4012, 0.8382], ["Hf", 0.2535, 0.5272, 0.697], ["Hf", 0.6451, 0.6796, 0.6886], ["O", 0.6028, 0.3233, 0.8456], ["O", 0.5413, 0.0566, 0.8575], ["O", 0.1543, 0.7294, 0.7782], ["Hf", 0.3679, 0.5297, 0.9333], ["O", 0.0052, 0.5152, 0.963], ["O", 0.5137, 0.2253, 0.9158], ["Hf", 0.8944, 0.9779, 0.7597], ["O", 0.7879, 0.4521, 0.9083], ["O", 0.3022, 0.8748, 0.8979], ["Hf", 0.1784, 0.3122, 0.8105], ["O", 0.2696, 0.0501, 0.8316], ["O", 0.4475, 0.7175, 0.8408], ["Hf", 0.2692, 0.6935, 0.8708], ["O", 0.8604, 0.29, 0.8704], ["Be", 0.6691, 0.1593, 0.9515], ["O", 0.9988, 0.882, 0.8413], ["Hf", 0.6254, 0.432, 0.9341], ["O", 0.6769, 0.845, 0.961], ["O", 0.6516, 0.5324, 0.7201], ["O", 0.0266, 0.3983, 0.7188], ["Hf", 0.2445, 0.854, 0.7373], ["O", 0.3015, 0.3593, 0.7138], ["O", 0.1396, 0.8369, 0.6626], ["Hf", 0.1498, 0.1766, 0.934], ["O", 0.0028, 0.0116, 0.6612], ["O", 0.8418, 0.1766, 0.6622], ["Hf", 0.7812, 0.9949, 0.9278], ["O", 0.4972, 0.4883, 0.9635], ["O", 0.4072, 0.6534, 0.896], ["Hf", 0.0531, 0.3269, 0.8788], ["O", 0.6293, 0.2557, 0.7907], ["O", 0.4654, 0.6277, 0.7139], ["O", 0.489, 0.0198, 0.6633], ["O", 0.6905, 0.234, 0.7178], ["Hf", 0.9791, 0.6064, 0.9253], ["Hf", 0.1189, 0.8676, 0.804], ["Hf", 0.0589, 0.5254, 0.7563], ["O", 0.3127, 0.1556, 0.9628], ["O", 0.9982, 0.4993, 0.6629], ["O", 0.8622, 0.4906, 0.7631], ["O", 0.3233, 0.3382, 0.7753], ["O", 0.739, 0.0319, 0.7593], ["O", 0.3426, 0.6566, 0.9628], ["Hf", 0.4786, 0.4962, 0.7483], ["O", 0.241, 0.0101, 0.7096], ["Be", 0.334, 0.3396, 0.6769], ["Hf", 0.1533, 0.9157, 0.8737], ["O", 0.1512, 0.4974, 0.8469], ["O", 0.3207, 0.6591, 0.6624], ["Hf", 0.3526, 0.0152, 0.9332], ["O", 0.1956, 0.3472, 0.9636], ["O", 0.1875, 0.7854, 0.8424], ["O", 0.0589, 0.2043, 0.8463], ["O", 0.0652, 0.1289, 0.7829], ["Hf", 0.4856, 0.5587, 0.8632], ["Hf", 0.6164, 0.1192, 0.7559], ["O", 0.9902, 0.0221, 0.9614], ["O", 0.755, 0.885, 0.889], ["Hf", 0.4801, 0.1514, 0.6946], ["Hf", 0.8561, 0.3295, 0.6875], ["O", 0.5295, 0.5075, 0.9058], ["O", 0.8096, 0.6181, 0.9591], ["O", 0.1989, 0.3564, 0.6628], ["O", 0.6695, 0.3233, 0.6648], ["O", 0.4918, 0.4964, 0.6627], ["O", 0.8049, 0.1506, 0.965], ["O", 0.2189, 0.0692, 0.9072], ["O", 0.24, 0.0002, 0.7697], ["Hf", 0.6659, 0.2331, 0.8829], ["Hf", 0.7248, 0.4577, 0.8103], ["O", 0.5066, 0.0259, 0.9642], ["O", 0.6581, 0.8343, 0.6621], ["O", 0.2337, 0.3607, 0.9066], ["O", 0.0367, 0.0511, 0.7255], ["O", 0.9282, 0.8165, 0.7794], ["Hf", 0.2406, 0.1681, 0.7437], ["O", 0.6683, 0.3077, 0.9653], ["O", 0.1108, 0.558, 0.9012], ["O", 0.8073, 0.8114, 0.7223]]}, "structure_after_r2scan": {"lattice_angstrom": [[9.228, 5.328, 0.0], [-9.228, 5.328, 0.0], [0.0, 0.0, 43.86]], "sites_fractional": [["Si", 0.0018, 0.5046, 0.6254], ["Si", 0.1644, 0.8369, 0.6251], ["Si", 0.0013, 0.0052, 0.6238], ["Si", 0.1727, 0.339, 0.6246], ["Si", 0.3328, 0.6685, 0.6249], ["Si", 0.3372, 0.1722, 0.6251], ["Si", 0.5009, 0.5023, 0.6241], ["Si", 0.666, 0.8378, 0.6249], ["Si", 0.4989, 0.0032, 0.6258], ["Si", 0.6688, 0.3342, 0.6267], ["Si", 0.8361, 0.6752, 0.626], ["Si", 0.8364, 0.17, 0.6249], ["C", 0.1671, 0.6705, 0.6111], ["C", 0.3331, 0.0036, 0.6112], ["C", 0.1703, 0.1713, 0.6107], ["C", 0.3362, 0.5043, 0.6097], ["C", 0.499, 0.8368, 0.6113], ["C", 0.504, 0.3364, 0.6109], ["C", 0.6676, 0.6699, 0.611], ["C", 0.8335, 0.0032, 0.6106], ["C", 0.6682, 0.1688, 0.6112], ["C", 0.8336, 0.5042, 0.6124], ["C", 0.9997, 0.8371, 0.6099], ["C", 0.0039, 0.3376, 0.6111], ["Si", 0.1665, 0.6672, 0.5678], ["Si", 0.3331, 0.0007, 0.5679], ["Si", 0.1676, 0.1674, 0.5675], ["Si", 0.3338, 0.5008, 0.5672], ["Si", 0.4996, 0.834, 0.5679], ["Si", 0.5011, 0.3336, 0.5677], ["Si", 0.6669, 0.667, 0.5677], ["Si", 0.833, 0.0004, 0.5675], ["Si", 0.6668, 0.1669, 0.5679], ["Si", 0.8329, 0.5007, 0.5683], ["Si", 0.9995, 0.8334, 0.5674], ["Si", 0.0009, 0.3341, 0.5678], ["C", 0.1667, 0.5, 0.5532], ["C", 0.3333, 0.8333, 0.5532], ["C", 0.1667, 1.0, 0.5532], ["C", 0.3333, 0.3333, 0.5532], ["C", 0.5, 0.6667, 0.5532], ["C", 0.5, 0.1667, 0.5532], ["C", 0.6667, 0.5, 0.5532], ["C", 0.8333, 0.8333, 0.5532], ["C", 0.6667, 1.0, 0.5532], ["C", 0.8333, 0.3333, 0.5532], ["C", 0.0, 0.6667, 0.5532], ["C", 0.0, 0.1667, 0.5532], ["Si", 0.1667, 0.5, 0.51], ["Si", 0.3333, 0.8333, 0.51], ["Si", 0.1667, 1.0, 0.51], ["Si", 0.3333, 0.3333, 0.51], ["Si", 0.5, 0.6667, 0.51], ["Si", 0.5, 0.1667, 0.51], ["Si", 0.6667, 0.5, 0.51], ["Si", 0.8333, 0.8333, 0.51], ["Si", 0.6667, 1.0, 0.51], ["Si", 0.8333, 0.3333, 0.51], ["Si", 0.0, 0.6667, 0.51], ["Si", 0.0, 0.1667, 0.51], ["C", 0.1667, 0.6667, 0.4956], ["C", 0.3333, 0.0, 0.4956], ["C", 0.1667, 0.1667, 0.4956], ["C", 0.3333, 0.5, 0.4956], ["C", 0.5, 0.8333, 0.4956], ["C", 0.5, 0.3333, 0.4956], ["C", 0.6667, 0.6667, 0.4956], ["C", 0.8333, 0.0, 0.4956], ["C", 0.6667, 0.1667, 0.4956], ["C", 0.8333, 0.5, 0.4956], ["C", 0.0, 0.8333, 0.4956], ["C", 0.0, 0.3333, 0.4956], ["Si", 0.1667, 0.6667, 0.4526], ["Si", 0.3333, 0.0, 0.4526], ["Si", 0.1667, 0.1667, 0.4526], ["Si", 0.3333, 0.5, 0.4526], ["Si", 0.5, 0.8333, 0.4526], ["Si", 0.5, 0.3333, 0.4526], ["Si", 0.6667, 0.6667, 0.4526], ["Si", 0.8333, 0.0, 0.4526], ["Si", 0.6667, 0.1667, 0.4526], ["Si", 0.8333, 0.5, 0.4526], ["Si", 0.0, 0.8333, 0.4526], ["Si", 0.0, 0.3333, 0.4526], ["C", 1.0, 0.5, 0.4384], ["C", 0.1667, 0.8333, 0.4384], ["C", 0.0, 0.0, 0.4384], ["C", 0.1667, 0.3333, 0.4384], ["C", 0.3333, 0.6667, 0.4384], ["C", 0.3333, 0.1667, 0.4384], ["C", 0.5, 0.5, 0.4384], ["C", 0.6667, 0.8333, 0.4384], ["C", 0.5, 1.0, 0.4384], ["C", 0.6667, 0.3333, 0.4384], ["C", 0.8333, 0.6667, 0.4384], ["C", 0.8333, 0.1667, 0.4384], ["Si", 1.0, 0.5, 0.3952], ["Si", 0.1667, 0.8333, 0.3952], ["Si", 0.0, 0.0, 0.3952], ["Si", 0.1667, 0.3333, 0.3952], ["Si", 0.3333, 0.6667, 0.3952], ["Si", 0.3333, 0.1667, 0.3952], ["Si", 0.5, 0.5, 0.3952], ["Si", 0.6667, 0.8333, 0.3952], ["Si", 0.5, 1.0, 0.3952], ["Si", 0.6667, 0.3333, 0.3952], ["Si", 0.8333, 0.6667, 0.3952], ["Si", 0.8333, 0.1667, 0.3952], ["C", 0.1667, 0.6667, 0.3808], ["C", 0.3333, 0.0, 0.3808], ["C", 0.1667, 0.1667, 0.3808], ["C", 0.3333, 0.5, 0.3808], ["C", 0.5, 0.8333, 0.3808], ["C", 0.5, 0.3333, 0.3808], ["C", 0.6667, 0.6667, 0.3808], ["C", 0.8333, 0.0, 0.3808], ["C", 0.6667, 0.1667, 0.3808], ["C", 0.8333, 0.5, 0.3808], ["C", 0.0, 0.8333, 0.3808], ["C", 0.0, 0.3333, 0.3808], ["H", 0.1667, 0.6667, 0.3564], ["H", 0.3333, 0.0, 0.3564], ["H", 0.1667, 0.1667, 0.3564], ["H", 0.3333, 0.5, 0.3564], ["H", 0.5, 0.8333, 0.3564], ["H", 0.5, 0.3333, 0.3564], ["H", 0.6667, 0.6667, 0.3564], ["H", 0.8333, 0.0, 0.3564], ["H", 0.6667, 0.1667, 0.3564], ["H", 0.8333, 0.5, 0.3564], ["H", 0.0, 0.8333, 0.3564], ["H", 0.0, 0.3333, 0.3564], ["Si", 0.9996, 0.4981, 0.9991], ["Si", 0.1674, 0.8305, 0.9976], ["Si", 0.9936, 0.9968, 0.9987], ["Si", 0.1689, 0.3328, 0.0006], ["Si", 0.333, 0.663, 0.9993], ["Si", 0.3276, 0.1609, 0.0002], ["Si", 0.4982, 0.4951, 0.0012], ["Si", 0.6655, 0.8303, 0.9986], ["Si", 0.4977, 0.9979, 0.0016], ["Si", 0.667, 0.3246, 0.0021], ["Si", 0.8265, 0.6529, 0.9963], ["Si", 0.8297, 0.1604, 0.0013], ["C", 0.1669, 0.6652, 0.0133], ["C", 0.3298, 0.9964, 0.0143], ["C", 0.1626, 0.1624, 0.014], ["C", 0.3336, 0.4979, 0.0149], ["C", 0.499, 0.8305, 0.0135], ["C", 0.498, 0.3277, 0.014], ["C", 0.6663, 0.663, 0.0128], ["C", 0.8307, 0.9949, 0.0147], ["C", 0.6649, 0.1607, 0.0164], ["C", 0.832, 0.4952, 0.0143], ["C", 0.9958, 0.8272, 0.0104], ["C", 0.9996, 0.3305, 0.0132], ["Si", 0.1669, 0.6668, 0.0567], ["Si", 0.3322, 0.999, 0.0574], ["Si", 0.1655, 0.1656, 0.0573], ["Si", 0.3334, 0.4999, 0.0576], ["Si", 0.4999, 0.8328, 0.057], ["Si", 0.4994, 0.3321, 0.0575], ["Si", 0.6673, 0.6664, 0.0567], ["Si", 0.8328, 0.9988, 0.0574], ["Si", 0.6664, 0.1656, 0.0584], ["Si", 0.8334, 0.4998, 0.0572], ["Si", 0.9987, 0.8316, 0.0559], ["Si", 0.0, 0.333, 0.057], ["C", 0.1667, 0.5, 0.0716], ["C", 0.3333, 0.8333, 0.0716], ["C", 0.1667, 1.0, 0.0716], ["C", 0.3333, 0.3333, 0.0716], ["C", 0.5, 0.6667, 0.0716], ["C", 0.5, 0.1667, 0.0716], ["C", 0.6667, 0.5, 0.0716], ["C", 0.8333, 0.8333, 0.0716], ["C", 0.6667, 1.0, 0.0716], ["C", 0.8333, 0.3333, 0.0716], ["C", 0.0, 0.6667, 0.0716], ["C", 0.0, 0.1667, 0.0716], ["Si", 0.1667, 0.5, 0.1148], ["Si", 0.3333, 0.8333, 0.1148], ["Si", 0.1667, 1.0, 0.1148], ["Si", 0.3333, 0.3333, 0.1148], ["Si", 0.5, 0.6667, 0.1148], ["Si", 0.5, 0.1667, 0.1148], ["Si", 0.6667, 0.5, 0.1148], ["Si", 0.8333, 0.8333, 0.1148], ["Si", 0.6667, 1.0, 0.1148], ["Si", 0.8333, 0.3333, 0.1148], ["Si", 0.0, 0.6667, 0.1148], ["Si", 0.0, 0.1667, 0.1148], ["C", 0.1667, 0.6667, 0.1292], ["C", 0.3333, 0.0, 0.1292], ["C", 0.1667, 0.1667, 0.1292], ["C", 0.3333, 0.5, 0.1292], ["C", 0.5, 0.8333, 0.1292], ["C", 0.5, 0.3333, 0.1292], ["C", 0.6667, 0.6667, 0.1292], ["C", 0.8333, 0.0, 0.1292], ["C", 0.6667, 0.1667, 0.1292], ["C", 0.8333, 0.5, 0.1292], ["C", 0.0, 0.8333, 0.1292], ["C", 0.0, 0.3333, 0.1292], ["Si", 0.1667, 0.6667, 0.1722], ["Si", 0.3333, 0.0, 0.1722], ["Si", 0.1667, 0.1667, 0.1722], ["Si", 0.3333, 0.5, 0.1722], ["Si", 0.5, 0.8333, 0.1722], ["Si", 0.5, 0.3333, 0.1722], ["Si", 0.6667, 0.6667, 0.1722], ["Si", 0.8333, 0.0, 0.1722], ["Si", 0.6667, 0.1667, 0.1722], ["Si", 0.8333, 0.5, 0.1722], ["Si", 0.0, 0.8333, 0.1722], ["Si", 0.0, 0.3333, 0.1722], ["C", 1.0, 0.5, 0.1864], ["C", 0.1667, 0.8333, 0.1864], ["C", 0.0, 0.0, 0.1864], ["C", 0.1667, 0.3333, 0.1864], ["C", 0.3333, 0.6667, 0.1864], ["C", 0.3333, 0.1667, 0.1864], ["C", 0.5, 0.5, 0.1864], ["C", 0.6667, 0.8333, 0.1864], ["C", 0.5, 1.0, 0.1864], ["C", 0.6667, 0.3333, 0.1864], ["C", 0.8333, 0.6667, 0.1864], ["C", 0.8333, 0.1667, 0.1864], ["Si", 1.0, 0.5, 0.2296], ["Si", 0.1667, 0.8333, 0.2296], ["Si", 0.0, 0.0, 0.2296], ["Si", 0.1667, 0.3333, 0.2296], ["Si", 0.3333, 0.6667, 0.2296], ["Si", 0.3333, 0.1667, 0.2296], ["Si", 0.5, 0.5, 0.2296], ["Si", 0.6667, 0.8333, 0.2296], ["Si", 0.5, 1.0, 0.2296], ["Si", 0.6667, 0.3333, 0.2296], ["Si", 0.8333, 0.6667, 0.2296], ["Si", 0.8333, 0.1667, 0.2296], ["C", 0.1667, 0.6667, 0.244], ["C", 0.3333, 0.0, 0.244], ["C", 0.1667, 0.1667, 0.244], ["C", 0.3333, 0.5, 0.244], ["C", 0.5, 0.8333, 0.244], ["C", 0.5, 0.3333, 0.244], ["C", 0.6667, 0.6667, 0.244], ["C", 0.8333, 0.0, 0.244], ["C", 0.6667, 0.1667, 0.244], ["C", 0.8333, 0.5, 0.244], ["C", 0.0, 0.8333, 0.244], ["C", 0.0, 0.3333, 0.244], ["H", 0.1667, 0.6667, 0.2684], ["H", 0.3333, 0.0, 0.2684], ["H", 0.1667, 0.1667, 0.2684], ["H", 0.3333, 0.5, 0.2684], ["H", 0.5, 0.8333, 0.2684], ["H", 0.5, 0.3333, 0.2684], ["H", 0.6667, 0.6667, 0.2684], ["H", 0.8333, 0.0, 0.2684], ["H", 0.6667, 0.1667, 0.2684], ["H", 0.8333, 0.5, 0.2684], ["H", 0.0, 0.8333, 0.2684], ["H", 0.0, 0.3333, 0.2684], ["O", 0.6729, 0.6062, 0.8442], ["O", 0.9938, 0.7601, 0.8981], ["O", 0.4607, 0.2438, 0.7354], ["Hf", 0.0321, 0.8899, 0.6901], ["O", 0.0781, 0.4049, 0.7918], ["O", 0.8364, 0.6976, 0.6641], ["O", 0.6678, 0.525, 0.7774], ["O", 0.186, 0.8431, 0.9599], ["O", 0.4597, 0.9782, 0.7288], ["O", 0.7353, 0.8822, 0.8142], ["O", 0.6682, 0.0857, 0.9176], ["Hf", 0.8347, 0.6328, 0.7449], ["O", 0.0321, 0.7436, 0.7225], ["O", 0.4899, 0.642, 0.7741], ["Hf", 0.798, 0.822, 0.8503], ["O", 0.9702, 0.1411, 0.9106], ["Be", 0.034, 0.4727, 0.8203], ["Hf", 0.5324, 0.7968, 0.8013], ["O", 0.3563, 0.1994, 0.6634], ["O", 0.4828, 0.9551, 0.7925], ["O", 0.241, 0.6523, 0.7277], ["O", 0.9106, 0.5068, 0.8167], ["Hf", 0.4758, 0.1014, 0.8233], ["O", 0.3492, 0.3826, 0.8373], ["Hf", 0.2649, 0.5197, 0.696], ["Hf", 0.6508, 0.6774, 0.6882], ["O", 0.5875, 0.2996, 0.8477], ["O", 0.5432, 0.0385, 0.8572], ["O", 0.1439, 0.7112, 0.7765], ["Hf", 0.3621, 0.5202, 0.9335], ["O", 0.0018, 0.5083, 0.9624], ["O", 0.5089, 0.2134, 0.9157], ["Hf", 0.895, 0.9635, 0.7581], ["O", 0.7829, 0.444, 0.9079], ["O", 0.2967, 0.8649, 0.8971], ["Hf", 0.173, 0.2913, 0.8094], ["O", 0.2685, 0.0347, 0.8313], ["O", 0.4366, 0.6955, 0.8398], ["Hf", 0.2601, 0.6793, 0.8704], ["O", 0.8534, 0.2803, 0.8697], ["Be", 0.6643, 0.1488, 0.9516], ["O", 0.9938, 0.8689, 0.8402], ["Hf", 0.6212, 0.423, 0.9339], ["O", 0.6725, 0.8366, 0.9613], ["O", 0.6612, 0.5263, 0.7181], ["O", 0.0499, 0.3872, 0.7164], ["Hf", 0.2465, 0.8454, 0.7367], ["O", 0.3106, 0.3479, 0.7125], ["O", 0.1463, 0.8386, 0.6618], ["Hf", 0.1457, 0.1685, 0.9335], ["O", 0.0047, 0.0106, 0.6607], ["O", 0.8459, 0.1825, 0.6625], ["Hf", 0.7797, 0.9842, 0.9286], ["O", 0.4958, 0.4838, 0.9631], ["O", 0.3969, 0.6372, 0.8952], ["Hf", 0.0448, 0.3125, 0.8781], ["O", 0.6283, 0.2459, 0.7919], ["O", 0.472, 0.6176, 0.7145], ["O", 0.4893, 0.0142, 0.6628], ["O", 0.6892, 0.2129, 0.7166], ["Hf", 0.9727, 0.5985, 0.925], ["Hf", 0.1146, 0.8531, 0.803], ["Hf", 0.0696, 0.5096, 0.754], ["O", 0.3085, 0.1487, 0.9622], ["O", 0.9942, 0.4961, 0.6628], ["O", 0.8758, 0.4684, 0.7456], ["O", 0.3215, 0.3316, 0.7741], ["O", 0.7456, 0.0254, 0.76], ["O", 0.3402, 0.6514, 0.9622], ["Hf", 0.4872, 0.4783, 0.7467], ["O", 0.2501, 0.0089, 0.7092], ["Be", 0.3358, 0.3295, 0.6761], ["Hf", 0.1502, 0.9064, 0.8729], ["O", 0.1405, 0.4845, 0.8462], ["O", 0.3228, 0.654, 0.662], ["Hf", 0.3463, 0.0055, 0.9332], ["O", 0.1927, 0.3409, 0.9629], ["O", 0.1775, 0.7685, 0.8415], ["O", 0.0511, 0.1912, 0.8456], ["O", 0.0698, 0.1095, 0.7825], ["Hf", 0.4727, 0.5386, 0.8631], ["Hf", 0.62, 0.111, 0.7562], ["O", 0.9846, 0.0154, 0.961], ["O", 0.7504, 0.8682, 0.8902], ["Hf", 0.486, 0.1447, 0.6941], ["Hf", 0.8638, 0.3318, 0.6894], ["O", 0.521, 0.4924, 0.9054], ["O", 0.8073, 0.6132, 0.9587], ["O", 0.2042, 0.3511, 0.662], ["O", 0.671, 0.3201, 0.665], ["O", 0.4943, 0.4949, 0.6623], ["O", 0.8025, 0.1449, 0.9645], ["O", 0.2107, 0.0568, 0.9068], ["O", 0.2421, 0.9879, 0.7695], ["Hf", 0.6579, 0.2141, 0.8834], ["Hf", 0.7083, 0.4448, 0.8146], ["O", 0.5026, 0.0193, 0.9639], ["O", 0.6599, 0.8302, 0.6619], ["O", 0.2285, 0.3506, 0.9057], ["O", 0.0407, 0.0461, 0.7248], ["O", 0.9267, 0.8019, 0.7781], ["Hf", 0.2435, 0.1574, 0.7437], ["O", 0.6649, 0.3003, 0.9648], ["O", 0.1017, 0.5474, 0.9007], ["O", 0.8102, 0.8024, 0.7223]]}, "definitions": "The barrier for holes is the channel's valence edge less the insulator's, and that for electrons is the insulator's conduction edge less the channel's. By our own rule, the glass's valence edge passes over one filled level for every 20 anions, which in oxides usually puts it 0.2 to 0.7 eV under the highest, and with nitrogen can put it further. Its conduction edge passes over up to as many empty levels that are spread over fewer than ten atoms.", "run_times": ["r²SCAN and HSE06 on the channel's crystal (8 atoms): 8 s on 16 vCPUs (Intel Xeon).", "melt, quench and vibrations of the glass with PET-MAD, 6 runs (104 atoms): 2,281 to 2,843 s each on 4 vCPUs (AMD EPYC).", "r²SCAN relaxation of the glass in the DFT code, 6 runs (104 atoms): 133 to 531 s each on 16 vCPUs (AMD EPYC).", "levels of the glass in the DFT code, once with HSE06 and twice with dielectric-dependent PBE0, 6 runs (104 atoms): 481 to 760 s each on 16 vCPUs (AMD EPYC).", "melt and quench of the insulator on the channel with PET-MAD, 10 runs (273 atoms): 1,075 to 2,692 s each on 16 vCPUs (AMD EPYC).", "r²SCAN relaxation of the stack in the DFT code, 10 runs (369 atoms): 225 to 650 s each on 16 vCPUs (AMD EPYC, Intel Xeon)."]}